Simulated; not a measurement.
{"material": "amorphous SiO₂/largely crystalline HfO₂ with an oxide layer of Po, at 3.6×10¹⁴ cations/cm²", "family": "thinner and thicker dipole layers between amorphous silica and largely crystalline hafnia", "design": {"dopant": "Po", "codopant": null, "share": 50, "cations": 4}, "added_cations_1e14_per_cm2": {"Po": 3.63}, "method": "Learned potentials made this structure. NEP89 quenched the two films, and PET-MAD relaxed them, and then, with every mass set to 25 u, melted the middle of the stack at 5000 K, held it at 3200 K for 4.5 ps, cooled it to 1400 K in 9 ps and then to 100 K, and relaxed it. r²SCAN at 500 eV (PAW, Γ point, dipole correction) then relaxed it for up to 12 steps, towards 0.12 eV/Å. Atoms tagged 0 stayed where the potentials put them, and those tagged 2 moved as one body. The undoped stacks' and crystalline oxides' values were calculated beforehand in the DFT code, with the same PAW files. A threshold shift is the vacuum step of a blank, which is the same stack with a layer of HfO₂, less this stack's. The blank's layer has as many cations as this one. What HSE06 adds to the blank is taken from a blank with eight. No cell was tested for whether bonds still join the silica to the hafnia.", "check_against_measurements": "At this dose the method failed its check. With La, Al and Y, mean shifts from the blank were 0.165 V off, where predicting no shift gives 0.166, though the three came out in the measured order. From the stack with no layer, which wasn't the check's zero, they were 0.05 V off. The measured values were interpolated or scaled from other doses, and the other elements and quantities are unchecked at this one. No measured shift was compared for Po.", "limits": "There is no silicon channel, gate metal or fixed charge, and the layer was put at the interface by hand. The potentials have no explicit long-range electrostatics. PET-MAD's energies favour large dipoles more than r²SCAN's do, so it probably exaggerates differences between layers. The slab's free faces can set its gap. The melt's height is fixed by an assumed volume for each oxide, which the added thickness mostly repeats.", "note": "This is one small glass. Its step scatters from glass to glass by 0.6 to 1.2 V, depending on the layer, so only the mean of many is a prediction. A state's shares are as the DFT code divides it among the atoms, and another division would give other shares.", "zero_of_the_shifts": "The blank only adds HfO₂ to HfO₂, which should shift nothing, yet its vacuum step lies 0.21 ± 0.05 V from that of the stack with no layer, for an unknown cause. So the zero of these shifts is unsure by about that much, and those from the blank were mostly more negative than the measured ones.", "threshold_shift_of_all_cells_V": {"mean": -0.795, "standard_error": 0.072, "cells": 125, "mean_from_the_stack_with_no_layer": -0.567}, "r2SCAN": {"vacuum_step_hafnia_less_silica_eV": -0.39, "slab_gap_eV": 2.226, "highest_filled_state_shares": {"O": 0.95, "Si": 0.0, "Hf": 0.05, "Po": 0.0}, "lowest_empty_state_shares": {"O": 0.44, "Si": 0.05, "Hf": 0.0, "Po": 0.5}, "threshold_shift_V": 0.099, "largest_force_left_eV_per_angstrom": 0.082, "dopants": {"Po": {"effective_coordination_number": 3.76, "oxygen_bond_angstrom": 2.095, "share_of_its_oxygens_on_Si": 0.53, "share_of_its_oxygens_on_Hf": 0.47}}, "Si_O_Si_bridges": 40, "oxygens_on_one_Si": 16, "O_O_bonds": 0}, "structure_from_the_learned_potentials": {"cell_angstrom": [10.5, 10.5, 28.0], "elements": "O O O O Si O O Si O Si O Si O O O O O Si Si O O Si Si Si O Si O O O Si O O O Si Si O O O Si O Si O O Si O Si O O Si O O O O O Si O O O O O O Si O Si Si O O O Si O O Si O O Hf O O O O O Hf O Hf Hf O O O Hf Hf O Hf Hf O O Hf Hf O O O O O O O O O Hf O O Hf Hf O O O O O O O Hf O O O Hf Hf Hf O Hf Hf O O O Hf O O O Hf O O O Hf O Hf O Hf O O Po Po O O O O Po Po O O O", "tags": "111010101100111010101010011111110101000001110000000000011001110011110001112212122212112122222111111122121221212212112121112111222212211221112122111111111111", "positions_angstrom": [[9.606, 1.37, 16.244], [8.117, 8.47, 9.638], [9.463, 6.715, 13.827], [5.884, 2.443, 5.544], [0.29, 7.313, 14.532], [0.564, 1.267, 5.459], [0.056, 6.752, 16.066], [8.22, 1.629, 8.344], [8.937, 6.057, 9.396], [3.066, 6.001, 10.275], [4.979, 0.571, 7.309], [3.121, 4.092, 7.727], [6.156, 8.772, 14.187], [0.339, 9.102, 9.595], [6.083, 5.105, 17.134], [8.508, 2.124, 5.304], [9.39, 10.407, 11.11], [9.2, 8.319, 5.921], [1.599, 8.314, 9.031], [8.0, 7.351, 5.315], [5.579, 0.778, 9.966], [5.835, 0.018, 8.562], [9.472, 8.909, 10.471], [1.862, 1.843, 8.821], [3.276, 1.653, 5.675], [4.338, 8.054, 8.974], [8.504, 2.025, 9.858], [3.276, 4.817, 9.193], [2.997, 5.528, 11.821], [1.745, 1.851, 13.786], [10.243, 4.943, 11.566], [1.772, 6.856, 9.773], [7.012, 6.582, 7.592], [9.215, 6.114, 11.023], [3.934, 6.487, 6.214], [3.064, 9.014, 9.283], [9.583, 1.3, 7.541], [5.411, 6.386, 5.519], [4.66, 1.943, 6.494], [0.157, 7.94, 5.272], [6.974, 6.236, 5.991], [2.719, 1.224, 12.646], [3.137, 1.835, 9.803], [10.324, 3.77, 12.678], [1.915, 0.639, 7.73], [9.534, 1.0, 5.937], [1.792, 3.168, 7.859], [2.84, 7.321, 5.354], [8.152, 7.243, 8.552], [7.395, 0.229, 8.156], [2.162, 9.77, 5.469], [4.149, 7.168, 7.655], [7.429, 4.682, 5.673], [3.195, 5.057, 6.439], [1.643, 8.293, 5.852], [5.253, 0.138, 12.595], [4.412, 6.976, 10.2], [9.048, 9.944, 5.67], [7.467, 2.858, 7.586], [9.801, 7.597, 11.374], [3.926, 7.446, 13.424], [6.637, 9.907, 13.059], [4.41, 3.12, 7.583], [1.981, 0.748, 6.084], [2.998, 6.089, 13.388], [0.6, 1.698, 9.864], [5.644, 8.934, 8.768], [0.452, 8.908, 14.543], [7.337, 3.072, 5.978], [9.196, 7.953, 7.524], [1.437, 8.235, 7.448], [9.752, 1.442, 10.716], [9.316, 3.892, 13.963], [2.329, 1.476, 15.298], [2.144, 0.592, 22.3], [0.392, 6.99, 22.724], [7.222, 2.555, 15.323], [2.148, 9.838, 20.716], [7.124, 0.909, 17.908], [5.645, 9.846, 20.712], [9.143, 0.593, 22.298], [5.645, 7.319, 20.913], [9.228, 4.537, 18.634], [5.644, 0.595, 22.297], [9.696, 2.361, 12.064], [5.698, 9.043, 16.887], [5.644, 2.069, 20.907], [8.778, 1.864, 14.427], [7.396, 8.432, 21.196], [7.395, 4.55, 22.669], [5.644, 5.845, 22.301], [0.396, 3.178, 21.198], [3.896, 4.549, 22.673], [4.882, 6.933, 16.0], [6.736, 3.166, 17.125], [0.772, 10.428, 15.793], [4.746, 2.961, 16.633], [3.385, 3.188, 19.02], [0.318, 5.912, 18.525], [0.341, 3.354, 19.057], [0.395, 4.548, 22.669], [9.145, 7.314, 20.903], [2.257, 3.967, 16.784], [7.398, 6.992, 22.723], [3.618, 5.001, 14.384], [7.395, 3.182, 21.195], [2.145, 7.311, 20.91], [7.76, 0.436, 13.542], [3.893, 8.43, 21.2], [6.527, 7.131, 17.528], [7.395, 9.8, 22.671], [0.393, 9.798, 22.667], [6.749, 5.797, 14.173], [2.145, 2.061, 20.909], [4.009, 8.668, 19.102], [0.569, 8.556, 19.024], [3.892, 6.991, 22.728], [2.98, 2.142, 17.355], [9.146, 2.064, 20.909], [0.312, 1.066, 14.03], [1.305, 0.784, 17.767], [2.306, 9.577, 18.535], [3.894, 3.181, 21.198], [2.035, 4.806, 18.648], [7.088, 8.566, 18.976], [9.774, 7.497, 17.761], [2.144, 5.841, 22.302], [5.644, 4.597, 20.714], [3.894, 1.741, 22.724], [3.896, 9.799, 22.673], [4.103, 4.977, 16.346], [7.394, 1.742, 22.722], [9.142, 9.842, 20.713], [1.302, 3.365, 13.256], [5.651, 10.037, 18.613], [9.146, 4.591, 20.712], [0.394, 1.739, 22.727], [7.622, 3.283, 18.986], [8.459, 5.628, 15.115], [9.644, 9.532, 17.071], [9.144, 5.844, 22.296], [3.433, 5.956, 17.954], [0.396, 8.427, 21.195], [2.147, 4.59, 20.717], [8.618, 4.28, 16.707], [9.211, 0.704, 18.204], [6.265, 6.925, 12.557], [2.234, 9.157, 16.574], [1.522, 6.537, 13.831], [7.226, 8.761, 12.043], [7.996, 7.271, 16.276], [4.401, 1.663, 11.427], [4.331, 8.692, 15.25], [8.269, 6.345, 18.548], [3.942, 0.534, 18.15], [7.748, 5.83, 11.64]]}, "structure_after_r2SCAN": {"cell_angstrom": [10.5, 10.5, 28.0], "elements": "O O O O Si O O Si O Si O Si O O O O O Si Si O O Si Si Si O Si O O O Si O O O Si Si O O O Si O Si O O Si O Si O O Si O O O O O Si O O O O O O Si O Si Si O O O Si O O Si O O Hf O O O O O Hf O Hf Hf O O O Hf Hf O Hf Hf O O Hf Hf O O O O O O O O O Hf O O Hf Hf O O O O O O O Hf O O O Hf Hf Hf O Hf Hf O O O Hf O O O Hf O O O Hf O Hf O Hf O O Po Po O O O O Po Po O O O", "tags": "111010101100111010101010011111110101000001110000000000011001110011110001112212122212112122222111111122121221212212112121112111222212211221112122111111111111", "positions_angstrom": [[9.421, 1.338, 16.133], [8.099, 8.484, 9.617], [9.244, 6.703, 13.696], [5.884, 2.443, 5.544], [0.077, 7.274, 14.411], [0.564, 1.267, 5.459], [-0.215, 6.706, 15.936], [8.22, 1.629, 8.344], [8.92, 6.061, 9.395], [3.019, 6.0, 10.25], [4.979, 0.571, 7.309], [3.121, 4.092, 7.727], [5.99, 8.732, 14.131], [0.322, 9.113, 9.587], [5.867, 5.066, 17.042], [8.508, 2.124, 5.304], [9.363, 10.406, 11.092], [9.2, 8.319, 5.921], [1.583, 8.327, 9.028], [8.0, 7.351, 5.315], [5.564, 0.79, 9.964], [5.835, 0.018, 8.562], [9.451, 8.914, 10.451], [1.862, 1.843, 8.821], [3.276, 1.653, 5.675], [4.319, 8.059, 8.972], [8.492, 2.036, 9.85], [3.269, 4.819, 9.181], [2.895, 5.499, 11.773], [1.628, 1.809, 13.709], [10.124, 4.943, 11.569], [1.738, 6.86, 9.74], [7.012, 6.582, 7.592], [9.114, 6.131, 11.038], [3.934, 6.487, 6.214], [3.046, 9.02, 9.29], [9.583, 1.3, 7.541], [5.411, 6.386, 5.519], [4.66, 1.943, 6.494], [0.157, 7.94, 5.272], [6.974, 6.236, 5.991], [2.624, 1.242, 12.552], [3.141, 1.848, 9.792], [10.22, 3.766, 12.667], [1.915, 0.639, 7.73], [9.534, 1.0, 5.937], [1.792, 3.168, 7.859], [2.84, 7.321, 5.354], [8.152, 7.243, 8.552], [7.395, 0.229, 8.156], [2.162, 9.77, 5.469], [4.149, 7.168, 7.655], [7.429, 4.682, 5.673], [3.195, 5.057, 6.439], [1.643, 8.293, 5.852], [5.096, 0.088, 12.567], [4.369, 6.974, 10.198], [9.048, 9.944, 5.67], [7.467, 2.858, 7.586], [9.749, 7.606, 11.361], [3.72, 7.448, 13.368], [6.497, 9.847, 13.008], [4.41, 3.12, 7.583], [1.981, 0.748, 6.084], [2.822, 6.082, 13.33], [0.595, 1.695, 9.867], [5.623, 8.938, 8.774], [0.279, 8.861, 14.443], [7.337, 3.072, 5.978], [9.196, 7.953, 7.524], [1.437, 8.235, 7.448], [9.734, 1.438, 10.702], [9.191, 3.882, 13.931], [2.213, 1.412, 15.206], [1.927, 0.56, 22.179], [0.175, 6.959, 22.603], [7.024, 2.516, 15.182], [1.931, 9.807, 20.595], [6.954, 0.857, 17.791], [5.428, 9.814, 20.591], [8.926, 0.562, 22.177], [5.428, 7.287, 20.792], [9.006, 4.501, 18.532], [5.427, 0.564, 22.176], [9.609, 2.356, 12.044], [5.479, 9.029, 16.787], [5.427, 2.037, 20.786], [8.609, 1.854, 14.344], [7.179, 8.401, 21.075], [7.178, 4.519, 22.548], [5.427, 5.814, 22.18], [0.179, 3.147, 21.077], [3.679, 4.518, 22.552], [4.645, 6.915, 15.913], [6.534, 3.13, 17.005], [0.591, 10.382, 15.689], [4.55, 2.915, 16.524], [3.176, 3.163, 18.906], [0.086, 5.882, 18.387], [0.118, 3.305, 18.916], [0.178, 4.517, 22.548], [8.928, 7.282, 20.782], [2.051, 3.927, 16.681], [7.181, 6.961, 22.602], [3.432, 4.981, 14.313], [7.178, 3.151, 21.074], [1.928, 7.28, 20.789], [7.618, 0.394, 13.455], [3.676, 8.399, 21.079], [6.299, 7.101, 17.443], [7.178, 9.769, 22.55], [0.176, 9.766, 22.546], [6.597, 5.749, 14.101], [1.928, 2.03, 20.788], [3.819, 8.63, 18.972], [0.363, 8.527, 18.892], [3.676, 6.96, 22.607], [2.79, 2.106, 17.262], [8.929, 2.033, 20.788], [0.195, 1.02, 13.938], [1.102, 0.716, 17.651], [2.116, 9.531, 18.432], [3.677, 3.15, 21.077], [1.801, 4.773, 18.538], [6.896, 8.547, 18.852], [9.536, 7.472, 17.676], [1.927, 5.81, 22.181], [5.427, 4.565, 20.593], [3.677, 1.71, 22.603], [3.679, 9.768, 22.552], [3.894, 4.949, 16.277], [7.176, 1.711, 22.601], [8.925, 9.81, 20.592], [1.195, 3.34, 13.225], [5.457, 10.025, 18.521], [8.928, 4.559, 20.591], [0.178, 1.708, 22.606], [7.419, 3.221, 18.856], [8.303, 5.617, 15.062], [9.446, 9.5, 16.952], [8.927, 5.813, 22.174], [3.196, 5.933, 17.86], [0.178, 8.396, 21.074], [1.93, 4.559, 20.596], [8.402, 4.235, 16.6], [9.028, 0.669, 18.088], [6.12, 6.916, 12.529], [2.103, 9.111, 16.436], [1.315, 6.478, 13.732], [7.055, 8.718, 11.968], [7.761, 7.254, 16.185], [4.351, 1.64, 11.426], [4.133, 8.69, 15.192], [8.035, 6.307, 18.441], [3.75, 0.501, 18.041], [7.603, 5.882, 11.559]]}, "run_times": ["melt and quench of 2 cells with the learned potential PET-MAD, 64 runs (156 atoms): 1,996 to 5,693 s each on 4 vCPUs (AMD EPYC, Intel Xeon).", "r²SCAN relaxation, 128 runs (156 atoms): 351 to 2,498 s each on 16 vCPUs (AMD EPYC, Intel Xeon).", "HSE06 single point, 4 runs (156 atoms): 860 to 1,402 s each on 16 vCPUs (AMD EPYC, Intel Xeon)."]}